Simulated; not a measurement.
{"formula": "LiAu2Br5", "space_group": "P1", "property": "relaxed structure and formation energy", "method": {"name": "r²SCAN+rVV10", "program": "dft", "known_error": "On layered crystals in our tests, it missed measured formation enthalpies by 0.08 eV per atom and volumes by 1.9% on average. Its competing phases and elements may have used any of our builds. Put on one zero, their energies agreed within 0.13 meV per atom in nine of ten, but about one magnetic run in fifty ended in another state."}, "notes": ["The values with spin–orbit coupling rest on a further run, with no atom moved. All the others leave it out.", "The hull is built from a list of measured and predicted phases of these elements, in the same method. Most of those were relaxed by a learned potential and then loosely by DFT, which in a few left the potential's cell as it was.", "In our tests the cohesive energies of 22 transition metals missed by 0.4 eV per atom on average, and a compound carries its elements' errors in proportion.", "A label such as Au1 counts that element's sites, in the structure's order.", "The formation energy is relative to bcc Li, fcc Au and solid Br₂.", "Our list of phases has no other structure of this formula, so none was compared."], "caution": "Some of these results are doubtful; see the notes after them.", "values": {"formation_energy_eV_per_atom": -0.48, "energy_above_hull_meV_per_atom": 90, "cohesive_energy_eV_per_atom": 2.56, "band_gap_eV": 0.77, "gap_is_direct": false, "least_direct_gap_eV": 0.79, "density_g_per_cm3": 5.61, "volume_Å3_per_atom": 29.62, "magnetic_order": "none", "formation_energy_with_spin_orbit_eV_per_atom": -0.471, "band_gap_with_spin_orbit_eV": 0.75, "least_direct_gap_with_spin_orbit_eV": 0.78, "dimensions_of_bonding": 2, "is_polar": true, "nearest_neighbours_Å": {"Au–Br": 2.43, "Li–Br": 2.52}, "neighbours": {"Li": "5 Br at 2.52 to 2.78 Å [LiBr₅ square pyramid]", "Au1": "6 Br (2 at 2.43 to 2.47 and 4 at 2.81 to 3.45 Å, the nearest two 170° apart)", "Au2": "5 Br (4 at 2.45 to 2.54 and 1 at 3.36 Å) and 1 Li at 3.21 Å [AuBr₄ square, angles 87 to 93°; 1 more Br at 3.93 Å]", "Br1": "3 Au (1 at 2.54, 1 at 3.29 and 1 at 3.45 Å) and 1 Li at 2.54 Å", "Br2": "2 Au at 2.43 and 3.36 Å and 1 Li at 2.52 Å", "Br3": "2 Au at 2.52 and 2.81 Å and 1 Li at 2.67 Å", "Br4": "2 Au at 2.45 and 3.12 Å and 1 Li at 2.64 Å", "Br5": "2 Au at 2.47 and 2.49 Å (118° apart) and 1 Li at 2.78 Å"}, "lowest_mixture_of_other_formulas": [{"formula": "LiAuBr4", "space_group": "P2_1/c", "share_of_atoms": 0.75, "formation_energy_eV_per_atom": -0.721, "structure_is_from": "OQMD"}, {"formula": "AuBr3", "space_group": "P2_1/c", "share_of_atoms": 0.167, "formation_energy_eV_per_atom": -0.172, "structure_is_from": "the Materials Project"}, {"formula": "Au", "share_of_atoms": 0.083}], "energy_above_that_mixture_meV_per_atom": 90}, "structure": {"cell": {"a": 6.676, "b": 6.626, "c": 7.115, "alpha": 103.91, "beta": 124.64, "gamma": 97.45}, "sites": [["Li", "1a", 0, 0, 0], ["Au", "1a", 0.6898, 0.1637, 0.2884], ["Au", "1a", 0.905, 0.4989, 0.959], ["Br", "1a", 0.1508, 0.2787, 0.8784], ["Br", "1a", 0.4103, 0.9694, 0.3489], ["Br", "1a", 0.7224, 0.7637, 0.0816], ["Br", "1a", 0.7766, 0.6235, 0.6213], ["Br", "1a", 1.0362, 0.3789, 0.3071]], "relaxed_in": "r²SCAN+rVV10", "before_relaxation": {"source": "a calculated one from the Alexandria database", "space_group": "P1", "cell": {"a": 6.972, "b": 6.978, "c": 7.555, "alpha": 99.5, "beta": 115.47, "gamma": 99.73}, "sites": [["Li", "1a", 0, 0, 0], ["Au", "1a", 0.658, 0.1682, 0.2575], ["Au", "1a", 0.8898, 0.518, 0.9666], ["Br", "1a", 0.0374, 0.2695, 0.8185], ["Br", "1a", 0.3573, 0.9804, 0.2911], ["Br", "1a", 0.747, 0.776, 0.1102], ["Br", "1a", 0.8238, 0.679, 0.6865], ["Br", "1a", 0.987, 0.3752, 0.2695]]}}, "notes_on_the_results": {"notes": ["DFT reaches this structure both by itself and after a learned potential has taken the relaxation's first steps. No distortion of lower symmetry was looked for, except any that an order of spins or orbitals brings, so the crystal may be unstable against one.", "The crystal's relaxation moved far from the starting structure.", "Through its 5 Br, Li shares a face with 1 Au, edges with 3 Au, and corners with 2 Au. Through its 6 Br, Au1 shares edges with 2 Li and 1 Au, and corners with 2 Li and 6 Au (Au–Br–Au 118 to 159°). Through its 5 Br, Au2 shares a face with 1 Li, edges with 1 Li and 1 Au, and corners with 4 Au (Au–Br–Au 118 to 159°).", "The strongest bonds, judged by their lengths, form layers, and the shortest contact between those is Au–Br at 3.12 Å.", "No moments survive from a start with parallel spins.", "The band gap is indirect, from the zone-boundary point k = (0.5, 0, 0) to the zone-boundary point k = (0, 0.5, −0.5). The least direct gap lies at the zone-boundary point k = (0, 0.5, −0.5). Here k is in the reciprocal axes of the conventional cell.", "In our tests on compounds of Rh, Ir, Pd, Pt or Au with oxygen or a halogen, so narrow a gap in r²SCAN+rVV10 was typically 45 to 65% narrower than HSE06's, which may itself be too wide."]}, "run_times": {"relaxation_and_ground_state": ["The learned potential PET-MAD, first guess at the structure, which DFT may not use (8 atoms): 14 s on 4 vCPUs (AMD EPYC).", "r²SCAN+rVV10 single point, 3 runs (8 atoms): from 13 s (48 k-points, spin-polarised) to 20 s (6×6×6 k-mesh) on 16 vCPUs (Intel Xeon), summing to 48 s.", "r²SCAN+rVV10 single point, 2 runs (8 atoms): 20 s (36 k-points, spin-polarised) and 26 s (4×4×4 k-mesh) on 4 vCPUs (Intel Xeon).", "r²SCAN+rVV10 relaxation, 5 runs (8 atoms): from 4 s (48 k-points, 2 steps) to 35 s (48 k-points, 11 steps) on 16 vCPUs (Intel Xeon), summing to 83 s.", "r²SCAN+rVV10 single point with band energies, 2 runs (8 atoms, 120 k-points): 7 s (bands at 45 k-points) and 33 s (bands at 324 k-points) on 16 vCPUs.", "r²SCAN+rVV10+SOC single point with band energies (8 atoms, 4×4×4 k-mesh, bands at 13 k-points): 25 s on 16 vCPUs (Intel Xeon).", "Together these used 56 vCPU-minutes."]}}